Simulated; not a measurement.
{"formula": "Fr2Fe2Cl7", "space_group": "Cm", "property": "band gap", "method": {"name": "HSE06, without phonons or spin–orbit coupling, but for the values that name the coupling", "program": "dft", "known_error": "In our tests on 44 magnetic insulators of 3d metals, HSE06 missed the measured gap, mostly an edge of absorption, by 0.7 eV on average, and was usually too wide."}, "notes": ["Whether the gap is direct is judged in the zone of the magnetic cell, which is twice as large as the crystal's primitive cell and folds its bands.", "That is with the moments along c, and is only an estimate, since a magnet's band edges may be other states in the two methods.", "The remaining notes are on the crystal's structure and ground state.", "Nearly all the compounds of Fr from which the hull is built are copies of like elements' compounds, so a missing competing phase is likelier than usual.", "r²SCAN+U+rVV10 can choose the wrong magnetic order, or give one to a crystal that really has none.", "With a U, an order of the d orbitals can distort a crystal far more than it really does."], "caution": "The crystal's structure or ground state is in some doubt; see the notes after the results.", "values": {"band_gap_eV": 1.98, "gap_type": "direct", "least_direct_gap_eV": 1.98, "band_gap_with_spin_orbit_eV": 1.97, "sizes_of_the_largest_moments_within_atomic_spheres_μB": {"Fe": 3.92, "Cl": 0.15}}, "structure": {"cell": {"a": 11.624, "b": 12.383, "c": 6.132, "beta": 120.73}, "sites": [["Fr", "4b", 0, 0.2043, 0], ["Fe", "2a", 0.238, 0, 0.6139], ["Fe", "2a", 0.7162, 0, 0.3433], ["Cl", "2a", 0.262, 0, 0.2754], ["Cl", "2a", 0.5032, 0, 0.0263], ["Cl", "2a", 0.7279, 0, 0.7132], ["Cl", "4b", 0.1837, 0.1643, 0.6886], ["Cl", "4b", 0.3131, 0.3512, 0.3157]], "relaxed_in": "r²SCAN+U+rVV10 (U = 2.5 eV on Fe)", "starting_structure": "a guess, made by putting other elements into another crystal's structure, with its cell estimated from like compounds, by learned potentials and a fit to DFT's volumes"}, "ground_state": {"method": "r²SCAN+U+rVV10", "program": "dft", "energy_above_hull_meV_per_atom": 102, "band_gap_eV": 1.41, "band_gap_with_spin_orbit_eV": 1.4, "magnetic_order": "antiferromagnetic", "kind_of_order_is_decided_in_this_method": false}, "notes_on_the_results": {"notes": ["The gap with spin–orbit coupling is HSE06's, less the 0.01 eV that the coupling takes from the gap in r²SCAN+U+rVV10 on this structure.", "The remaining notes are on the crystal's structure and ground state.", "The crystal's relaxation began in space group C2/m with 11 atoms in the primitive cell, and didn't keep that symmetry.", "The magnetic order is undecided, since the lowest states are too close to rank with confidence."]}, "run_times": {"this_property": ["HSE06 single point with band energies, 2 runs (22 atoms, 9 k-points, bands at 3 k-points, spin-polarised): 14 to 17 min each on 32 vCPUs (Intel Xeon).", "PBEsol+U single point (22 atoms, 9 k-points, spin-polarised): 80 s on 4 vCPUs (Intel Xeon).", "PBEsol+U single point (22 atoms, 9 k-points, spin-polarised): 38 s on 16 vCPUs (Intel Xeon).", "PBEsol+U search for the lowest filling of the orbitals (22 atoms, 9 k-points, spin-polarised, light settings): 2.3 min on 4 vCPUs (Intel Xeon).", "Together these used 17 vCPU-hours."]}}